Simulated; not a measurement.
{"formula": "Ba3B6O11F2", "space_group": "P2_1", "property": "Seebeck coefficient against doping and temperature", "of": {"carriers": "electrons"}, "method": {"name": "Boltzmann equation at a constant relaxation time, on r²SCAN's bands with spin–orbit coupling", "program": "The DFT code and BoltzTraP2 26.3.1", "known_error": "In our only tests with gaps over 1 eV in r²SCAN, on three oxides and TiCoSb, whose gaps reach 2.2 eV, it fell short of all 14 measured coefficients, typically by a third. Our checks add no k-points between the lines that a note describes, so a value can occasionally be off by several times what they show, above all where many bands cross near an edge, as in a supercell."}, "notes": ["Each mass is that of one parabolic band with as many electrons and the same conductivity or Seebeck coefficient.", "The values without an axis are for grains of all orientations side by side. In so low a symmetry the axes are the conductivity's principal ones, which are found anew at each doping and temperature.", "While one sign of carrier conducts, the coefficient depends on how the relaxation time changes with energy, and not on its length. The second set of values has scattering in proportion to the density of states, which in doped crystals missed measurements by more, nearly always falling short, and sometimes had the wrong sign.", "The highest power factor is sought among the dopings of 10¹⁷ to 10²¹ per cm³ that give the coefficient the carriers' own sign, and leave the Fermi level within 0.5 eV of the gap.", "Doping only moves the Fermi level in the static crystal's bands, which is crude at 10²¹ per cm³. Phonon drag and polarons are left out, and whether the crystal can be so doped or so heated isn't calculated.", "The remaining notes are on the crystal's structure and ground state.", "The gap in r²SCAN is typically 20 to 30% too narrow, by our tests."], "structure": {"cell": {"a": 6.571, "b": 8.521, "c": 9.696, "beta": 101.27}, "sites": [["Ba", "2a", 0.0054, 0, 0.2398], ["Ba", "2a", 0.4363, 0.1537, 0.9649], ["Ba", "2a", 0.4383, 0.6465, 0.4578], ["B", "2a", 0.0052, 0.3202, 0.4524], ["B", "2a", 0.0791, 0.6274, 0.1358], ["B", "2a", 0.0821, 0.8528, 0.9338], ["B", "2a", 0.0916, 0.0959, 0.6349], ["B", "2a", 0.289, 0.3818, 0.2026], ["B", "2a", 0.3091, 0.8596, 0.7335], ["O", "2a", 0.0067, 0.6761, 0.2648], ["O", "2a", 0.0538, 0.4765, 0.4483], ["O", "2a", 0.0578, 0.022, 0.9584], ["O", "2a", 0.1164, 0.2917, 0.1582], ["O", "2a", 0.1214, 0.773, 0.0692], ["O", "2a", 0.1415, 0.2207, 0.535], ["O", "2a", 0.1765, 0.7612, 0.6237], ["O", "2a", 0.2618, 0.8214, 0.8687], ["O", "2a", 0.2841, 0.5414, 0.1864], ["O", "2a", 0.2876, 0.0241, 0.6958], ["O", "2a", 0.4704, 0.307, 0.2637], ["F", "2a", 0.3583, 0.4359, 0.8874], ["F", "2a", 0.3675, 0.933, 0.3863]], "relaxed_in": "r²SCAN", "starting_structure": "a measured one from the Crystallography Open Database"}, "values": {"net_doping_per_cm3": [1e+18, 1e+19, 1e+20, 1e+21], "seebeck_coefficient_microvolt_per_K": {"300 K": [-444, -251, -91, -22], "600 K": [-536, -339, -157, -50], "900 K": [-598, -401, -213, -76]}, "seebeck_coefficient_with_scattering_by_density_of_states_microvolt_per_K": {"300 K": [-394, -203, -53, 66], "600 K": [-479, -282, -100, 49], "900 K": [-533, -335, -144, 22]}, "seebeck_coefficient_by_axis_microvolt_per_K": {"best conducting": {"300 K": [-445, -252, -92, -17], "600 K": [-537, -341, -159, -51], "900 K": [-600, -403, -215, -81]}, "second": {"300 K": [-444, -250, -89, -47], "600 K": [-537, -340, -160, -69], "900 K": [-605, -408, -221, -90]}, "third": {"300 K": [-443, -250, -90, 10], "600 K": [-532, -336, -152, -18], "900 K": [-588, -390, -200, -46]}}, "conductivity_over_relaxation_time_1e18_per_ohm_m_s": {"300 K": [0.039, 0.39, 3.6, 15], "600 K": [0.034, 0.34, 3.1, 14], "900 K": [0.026, 0.26, 2.4, 12]}, "conductivity_over_relaxation_time_by_axis_1e18_per_ohm_m_s": {"best conducting": {"300 K": [0.045, 0.45, 4.1, 18], "600 K": [0.04, 0.4, 3.6, 17], "900 K": [0.031, 0.3, 2.8, 14]}, "second": {"300 K": [0.038, 0.37, 3.4, 17], "600 K": [0.033, 0.32, 3.0, 15], "900 K": [0.025, 0.25, 2.3, 13]}, "third": {"300 K": [0.035, 0.35, 3.1, 11], "600 K": [0.03, 0.3, 2.7, 10], "900 K": [0.022, 0.22, 2.0, 8.6]}}, "fermi_level_above_the_conduction_band_bottom_eV": {"300 K": [-0.07, 0.0, 0.1, 0.34], "600 K": [-0.2, -0.07, 0.07, 0.31], "900 K": [-0.36, -0.18, 0.02, 0.27]}, "conductivity_mass_in_electron_masses": {"300 K": [0.72, 0.73, 0.79, 1.8], "600 K": [0.82, 0.83, 0.91, 2.0], "900 K": [1.1, 1.1, 1.2, 2.3]}, "seebeck_mass_in_electron_masses": {"300 K": [0.68, 0.68, 0.69, 0.73], "600 K": [0.69, 0.69, 0.7, 0.83], "900 K": [0.75, 0.75, 0.77, 0.88]}, "highest_power_factor_over_relaxation_time_1e10_W_per_m_K2_s": {"300 K": 3.2, "600 K": 7.6, "900 K": 11}, "doping_at_that_power_factor_per_cm3": {"300 K": 4e+19, "600 K": 1e+20, "900 K": 2e+20}, "seebeck_coefficient_at_that_power_factor_microvolt_per_K": {"300 K": -139, "600 K": -154, "900 K": -168}, "gap_of_these_bands_eV": 5.94}, "ground_state": {"method": "r²SCAN", "program": "dft", "energy_above_hull_meV_per_atom": 0, "magnetic_order": "none"}, "notes_on_the_results": {"notes": ["The bands have a gap of 5.94 eV, against a gap of 5.94 eV without spin–orbit coupling.", "Within 0.3 eV of their bottom, the conduction bands have minima at Γ (one valley).", "The sums count the calculated bands' states within 1.2 eV of the band edges, with BoltzTraP2's limit on the Fermi function's argument (fd._FD_XMAX) set to 60. For the second set, our script finds the mean squared velocity at each energy in bins of 0.005 meV, on up to eight randomly shifted k-meshes.", "BoltzTraP2 interpolated the bands from 241 k-points that symmetry leaves distinct, and misses further points near the edges by about 1 meV. The crystal's lattice planes lie up to 9.5 Å apart, so each k-point near a band edge was put on a line of 12 across the zone, at right angles to those planes. As a check, the sums were repeated with lines of half as many, and with a Fourier series that is smoother from one line to the next, each time with other random shifts. That changes the given tables of Seebeck coefficients and conductivities by 2% or less, with a coefficient's size taken as at least 86 μV/K and at most 500."]}, "run_times": {"this_property": ["r²SCAN+SOC single point with band energies, 3 runs (44 atoms, 24 k-points): from 44 s (bands at 5 k-points) to 3.0 min (bands at 58 k-points) on 16 vCPUs (AMD EPYC), summing to 5.1 min.", "r²SCAN+SOC single point with band energies, 2 runs (44 atoms, 24 k-points, bands at 91 k-points): 5.1 to 11 min each on 16 vCPUs (Intel Xeon).", "BoltzTraP2, band interpolation and Boltzmann transport, 3 runs (44 atoms, 46 bands): from 56 s (133 irreducible k-points) to 66 s (241 irreducible k-points) on 4 vCPUs (Intel Xeon), summing to 3.0 min.", "BoltzTraP2, band interpolation and search for valleys (44 atoms, 46 bands, 65 irreducible k-points): 2 s on 4 vCPUs (AMD EPYC).", "Together these used 6.0 vCPU-hours."]}}